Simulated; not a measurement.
{"formula": "Li3TbBi2", "space_group": "P-3m1", "property": "Seebeck coefficient against doping and temperature", "of": {"carriers": "electrons"}, "method": {"name": "Boltzmann equation at a constant relaxation time, on HSE06's bands without spin–orbit coupling, as our own script fitted them to its levels and r²SCAN's", "program": "Our DFT code and BoltzTraP2 26.3.1", "known_error": "In our tests on five undoped semimetals at 300 K, it had the wrong sign in two, and missed the measured coefficients by 8 to 79 μV/K, while it gave another, Fe₂VAl, a false gap of about 1 eV. In later tests with our DFT code on ScAs and WSi₂, whose bands overlap by over 1 eV, it had the right signs, and missed their small coefficients by up to 7 μV/K. Our only test on a doped crystal whose bands overlap by over 0.1 eV in r²SCAN was Cu₃SbSe₄, which is really a semiconductor, and there it missed measured coefficients by up to 370 μV/K. Those tests were with spin–orbit coupling."}, "notes": ["BoltzTraP2 interpolated the bands from 319 k-points that symmetry leaves distinct, and misses further points near the edges by about 3 meV.", "Each mass is that of one parabolic band with as many electrons and the same conductivity or Seebeck coefficient. Those are of the electrons alone, and count the undoped crystal's own among them.", "The values without an axis are for grains of all orientations side by side.", "While one sign of carrier conducts, the coefficient depends on how the relaxation time changes with energy, and not on its length. The second set of values has scattering in proportion to the density of states, which in doped crystals missed measurements by more, nearly always falling short, and sometimes had the wrong sign.", "Doping only moves the Fermi level in the static crystal's bands, which is crude at 10²¹ per cm³. Phonon drag and polarons are left out, and whether the crystal can be so doped or so heated isn't calculated.", "The remaining notes are on the crystal's structure and ground state.", "Tb is calculated as trivalent, with its 4f electrons held in the core, so their moment and levels are left out. Its PAW file is pslibrary's, regenerated with an added f projector that was set by agreement with VASP.", "The ground state's values with spin–orbit coupling are our DFT code's without it, plus the changes that VASP finds in r²SCAN, since our DFT code can't add it with our PAW files that hold 4f electrons in the core."], "caution": "Some of these results are doubtful; see the notes after them.", "values": {"net_doping_per_cm3": [1e+18, 1e+19, 1e+20, 1e+21], "seebeck_coefficient_microvolt_per_K": {"300 K": [1, -116, -119, -47], "600 K": [1, -34, -166, -87], "900 K": [-4, -21, -144, -119]}, "seebeck_coefficient_with_scattering_by_density_of_states_microvolt_per_K": {"300 K": [113, 65, -65, -8], "600 K": [104, 101, -4, -33], "900 K": [92, 92, 63, -51]}, "seebeck_coefficient_by_axis_microvolt_per_K": {"a": {"300 K": [-188, -227, -124, -51], "600 K": [-157, -187, -200, -93], "900 K": [-138, -157, -222, -126]}, "c": {"300 K": [133, 54, -100, -13], "600 K": [122, 113, -50, -33], "900 K": [116, 114, 53, -50]}}, "conductivity_over_relaxation_time_1e18_per_ohm_m_s": {"300 K": [1.3, 1.5, 8.0, 61], "600 K": [4.3, 4.3, 8.2, 60], "900 K": [8.2, 8.1, 10, 59]}, "conductivity_over_relaxation_time_by_axis_1e18_per_ohm_m_s": {"a": {"300 K": [0.83, 1.4, 9.5, 82], "600 K": [2.8, 3.2, 9.5, 81], "900 K": [5.8, 6.1, 11, 80]}, "c": {"300 K": [2.4, 1.8, 5.0, 20], "600 K": [7.4, 6.6, 5.5, 18], "900 K": [13, 12, 8.7, 17]}}, "undoped_seebeck_coefficient_microvolt_per_K": {"300 K": 16, "600 K": 5, "900 K": -2}, "undoped_seebeck_coefficient_with_scattering_by_density_of_states_microvolt_per_K": {"300 K": 116, "600 K": 104, "900 K": 92}, "undoped_seebeck_coefficient_by_axis_microvolt_per_K": {"a": {"300 K": -176, "600 K": -153, "900 K": -136}, "c": {"300 K": 138, "600 K": 123, "900 K": 116}}, "undoped_conductivity_over_relaxation_time_1e18_per_ohm_m_s": {"300 K": 1.3, "600 K": 4.3, "900 K": 8.2}, "undoped_conductivity_over_relaxation_time_by_axis_1e18_per_ohm_m_s": {"a": {"300 K": 0.78, "600 K": 2.8, "900 K": 5.8}, "c": {"300 K": 2.5, "600 K": 7.5, "900 K": 13}}, "undoped_carriers_of_each_sign_per_cm3": {"300 K": 5.6e+18, "600 K": 2e+19, "900 K": 4.2e+19}, "fermi_level_above_the_conduction_band_bottom_eV": {"300 K": [-0.03, -0.01, 0.07, 0.29], "600 K": [-0.06, -0.05, 0.04, 0.28], "900 K": [-0.09, -0.08, 0.0, 0.26]}, "conductivity_mass_in_electron_masses": {"300 K": [0.33, 0.33, 0.36, 0.46], "600 K": [0.37, 0.37, 0.39, 0.47], "900 K": [0.41, 0.41, 0.42, 0.48]}, "seebeck_mass_in_electron_masses": {"300 K": [0.93, 0.93, 0.98, 1.6], "600 K": [1.0, 1.1, 1.1, 1.5], "900 K": [1.2, 1.2, 1.2, 1.5]}, "highest_power_factor_over_relaxation_time_1e10_W_per_m_K2_s": {"300 K": 14, "600 K": 46, "900 K": 83}, "doping_at_that_power_factor_per_cm3": {"300 K": 1e+21, "600 K": 1e+21, "900 K": 1e+21}, "seebeck_coefficient_at_that_power_factor_microvolt_per_K": {"300 K": -47, "600 K": -87, "900 K": -119}, "with_a_coefficient_of_at_least_100_microvolt_per_K": {"highest_power_factor_over_relaxation_time_1e10_W_per_m_K2_s": {"300 K": 11, "600 K": 43}, "doping_at_that_power_factor_per_cm3": {"300 K": 1e+20, "600 K": 7e+20}, "seebeck_coefficient_at_that_power_factor_microvolt_per_K": {"300 K": -111, "600 K": -101}}, "gap_of_these_bands_eV": 0.02}, "structure": {"cell": {"a": 4.634, "c": 7.329}, "sites": [["Li", "1a", 0, 0, 0], ["Li", "2d", "1/3", "2/3", 0.1479], ["Tb", "1b", 0, 0, 0.5], ["Bi", "2d", "1/3", "2/3", 0.7472]], "relaxed_in": "r²SCAN", "starting_structure": "a measured one from the Crystallography Open Database"}, "ground_state": {"method": "r²SCAN", "program": "our DFT code", "energy_above_hull_meV_per_atom": 0, "magnetic_order_without_4f_moments": "none"}, "notes_on_the_results": {"notes": ["The bands are r²SCAN's, corrected by a fit to HSE06's own levels at 60 k-points. Near the edges the fit misses a point that is left out of it by about 2 meV, on average.", "The bands have a gap of 0.02 eV, against an overlap of 0.05 eV in r²SCAN. A narrow gap or an overlap can change much with the method, and these results with it. The 4f electrons of Tb are held in the core. That leaves out their moments, which would scatter the carriers, and their levels, which may lie in the gap and trap them.", "Within 0.3 eV of their bottom, the conduction bands have minima at L (3 valleys). Valleys with a barrier of under 15 meV between them count as one.", "These bands leave out spin–orbit coupling, which our DFT code can't give with the PAW files that we made to hold 4f in the core. It would change the coefficient wherever it splits or moves a band's edge. In VASP's r²SCAN, the bands have an overlap of 0.52 eV with it, and a gap or overlap of under 0.05 eV without.", "If the real crystal has a gap, even HSE06 may leave it too narrow or closed, since the structure was relaxed without one, which can move the bonds that set it.", "The undoped crystal's own electrons and holes change the coefficient by 10 μV/K or more up to 10¹⁹ per cm³ at 300 K, up to 10²⁰ at 600 K and up to 10²⁰ at 900 K, and the second set's often at heavier doping and lower temperature too. Those values, of which some even have their sign reversed, hang on the gap, and on giving electrons and holes the same relaxation time.", "The undoped values hang on the gap, and the coefficient above all on the assumption that electrons and holes have the same relaxation time. At 900 K the two sets disagree even in its sign, so the bands alone don't settle it.", "The highest power factor is sought among the dopings of 10¹⁷ to 10²¹ per cm³ that give the coefficient the carriers' own sign, and leave the Fermi level within 0.5 eV of the gap. At 300, 600 and 900 K it is still rising at one of those limits. At 300 and 600 K its coefficient is under 100 μV/K in size, so the carriers' own conduction of heat would leave a poor thermoelectric.", "The remaining notes are on the crystal's structure and ground state.", "The ground state's bands, in r²SCAN, touch or overlap only slightly, and that functional can close a real gap."]}, "run_times": {"this_property": ["Our DFT code, r²SCAN single point with band energies, 5 runs (6 atoms, 450 k-points): from 10 s (bands at 12 k-points) to 21 s (bands at 223 k-points) on 4 vCPUs (AMD EPYC), summing to 78 s.", "Gaussian-process model of a hybrid's correction to the bands, 3 runs: 1 to 2 s each on 4 vCPUs (AMD EPYC), summing to 5 s.", "Our DFT code, HSE06 single point with band energies, 2 runs (6 atoms, 75 k-points, light settings): 2.1 min (bands at 28 k-points) and 2.1 min (bands at 20 k-points) on 16 vCPUs (AMD EPYC).", "BoltzTraP2, band interpolation and Boltzmann transport (6 atoms, 6 bands, 319 irreducible k-points): 22 s on 4 vCPUs (AMD EPYC).", "BoltzTraP2, band interpolation and search for valleys (6 atoms, 6 bands, 319 irreducible k-points): 18 s on 4 vCPUs (AMD EPYC).", "Together these used 75 vCPU-minutes."]}}